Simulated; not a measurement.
{"subject": "A step of wet etching: the Si–O bond of SiH–O at a corner of the cage Si₄O₆, whose other corners bear H, attacked in water by water, with 3 further water molecules", "context": "The cluster is a free molecule that stands for one site of hydrogen silsesquioxane, with no lattice to hold it. The etchant is met in rinses and every aqueous bath. Clusters and etchants are crossed systematically, so this needn't be a workable etch, and one step's rate isn't a film's etch rate.", "cluster_smiles": "O1[SiH]2O[SiH]3O[SiH]1O[SiH:1](O2)[O:2]3", "etchant_smiles": "[OH2:3]", "numbered_atoms": "1 is the centre, 2 leaves it, and 3 or an atom like it attacks. Protons on N, O, S and halogens are free to move, so the names are of the starting forms.", "total_charge": 0, "method": {"search": "A learned potential (OrbMol-v2), with a correction for the solvent that we fitted to DFT, searched at random for the complexes, intermediates and saddles, with protons passing directly or by way of the other molecules. It kept only paths on which the named etchant breaks the named bond, though a water may bind the centre too, and which leave the cluster's other bonds whole. So an attack by another of the molecules, on another bond or on a capping group may be faster. Most of that search ran on a quicker network that we taught to copy the potential, which then refined the lowest. All structures are closed shells, so no path by way of radicals, or of the solid's own electrons and holes, was searched.", "structures_and_vibrations": "B3LYP-D4 in PySCF, in a C-PCM continuum of water with SMD's radii (but at least 2 Å for metals), then converged the lowest candidates, followed each saddle downhill to both its ends by relaxations in short steps, and gave the vibrations, by differences of its forces. Its basis is def2-SVP on H to F, and def2-TZVP on heavier atoms without the main groups' f functions, with diffuse functions on N, chalcogens and halogens. Every structure, vibration and energy here is from DFT or beyond. ", "energies": "Final energies are single points by PySCF, in the def2-TZVPD basis with density fitting, in SMD's continuum of water at 25 °C, with SMD18's radii for Br and I and at least 2 Å for each metal. Elements past Kr have def2's scalar-relativistic core potentials, and there is no other relativity, no spin–orbit coupling and no counterpoise correction. The second continuum is C-PCM, with 1.2 times the van der Waals radii (1.32 Å for H, and at least 2.4 Å for metals) and no surface tensions. The values in a vacuum are on the same structures. There most ions with two or more negative charges don't bind their last electrons, which only the basis holds in. CCSD(T) is a composite estimate of its basis limit in a vacuum, with ωB97M-V's solvation energy added: Hartree–Fock in quadruple zeta, MP2's correlation extrapolated from triple and quadruple zeta (both by PySCF), and Psi4's DLPNO-CCSD(T) less its local MP2 in triple zeta, with its normal cut-offs, but for a tight one on pairs and looser ones on triples. The bases are jun-cc-pV(n+d)Z for H, B to F and Al to Cl, cc-pwCVnZ for the d block, and aug-cc-pwCVnZ less its highest diffuse shell for the heavier p block, with core potentials from Cu on. The d block's outer cores and the heavier p block's d shells are correlated, and other cores are frozen. On 14 small reactions of ours, the local approximation was 0.014 eV (0.6% of their mean size) from canonical CCSD(T) on average, and at most 0.04 eV (3%), and bound every complex a little too weakly.", "charges_and_bond_orders": "Charges, Wiberg's bond orders (both in intrinsic atomic orbitals) and frontier levels are ωB97M-V's in SMD. Atoms are numbered by their lines in that point's own structure, and angles are in degrees.", "free_energies": "A free energy adds to each method's energy the zero-point and thermal terms of a rigid rotor and harmonic oscillator, with Grimme's free-rotor entropy for soft modes, at 1 mol/L. Each state is the lowest arrangement that was found for it, with no symmetry number or entropy of conformers, so values are for one bond. Changes of conformer and of hydrogen bonds, the moves of protons away from an intermediate's centre or within the reactants' and products' complexes, and a metal's uptake of water are all taken to be fast.", "barriers_and_rates": "The barrier is the largest rise in free energy along the path, from the separate reactants, their complex, or any intermediate that is reached before that rise's top. B3LYP-D4, with estimated thermal terms, judges which minima off the path are so reached. But where such a minimum seemed deep enough to raise the barrier, and its way in lay within about 30 kJ/mol of that top, ωB97M-V at 25 °C settles it for all methods. Every method's barrier is along the path that is lowest by ωB97M-V, which needn't be its own lowest. Rates are Eyring's, with no tunnelling or recrossing. The continuum is that of pure water at 25 °C at every temperature, which is a rough stand-in for a hot or concentrated bath, and its own entropy is counted in the energy. Bringing molecules together costs a gas's entropy here, so a barrier from the separate reactants probably grows too fast with temperature, by roughly 15 kJ/mol in 100 K, and these rates give no reliable activation energy."}, "known_errors": "These calculations missed their check against measurements, in every method. On 31 measured rates of molecules in water, ωB97M-V's barriers are 13 kJ/mol (17%) off on average, which is over a hundredfold in rate. It orders 49 of 53 clearly different pairs of molecules' rates rightly, but its differences are about as far off as the measured ones are large. Against 19 etch rates of Si, Ge and their compounds, each taken as one site's barrier, it's 27 kJ/mol (30%) off, and orders only 16 of 21 clear pairs rightly, so it doesn't predict selectivities. Its 22 activation energies are 30 kJ/mol (51%) too low on average. No molecule tested an oxidation, fluoride's attack on Si, or any bond of Si or Ge but Si–O, and nothing tested HfO₂, ZrO₂, a low-k film or any III–V compound but AlN. For Si–O bonds, ωB97M-V's barriers are 13 kJ/mol (19%) too high on average for four methylsiloxanes with H₃O⁺ and OH⁻, but 30 (30%) too low against six etch rates of silica. In our own tests, three new searches in place of the one, with an earlier and less thorough way of following them up, moved 102 barriers by 4 kJ/mol (6%) on average, 13 of them by over 10, and by at most 26. Converging and vibrating the structures again in a triple-zeta basis on every atom moved 21 smaller cases' barriers by 1.2 kJ/mol (1.4%) on average, and by at most 4. The forces leave out the grid's response. Adding it, on a finer grid, moved 34 structures' free energies by 0.3 kJ/mol on average (0.4% of a typical barrier), and by at most 3.", "separate_reactants": {"about": "The zero of every level is the cluster alone at 1 mol/L, and the etchant together with its waters at 13.8 mol/L, which is pure water's 55.3 shared among such clusters, each in the continuum.", "cluster": {"centre": "Si8", "centre's_charge": 1.65, "centre's_neighbours": [{"atoms": "Si8–O10", "group": "O(Si), which leaves", "length_ang": 1.66, "bond_order": 0.71, "charge": -1.01, "hydrogen_bonds_accepted": 0}, {"atoms": "Si8–O7", "group": "O(Si)", "length_ang": 1.66, "bond_order": 0.71, "charge": -1.01, "hydrogen_bonds_accepted": 0, "angle_from_the_leaving_atom": 105}, {"atoms": "Si8–O9", "group": "O(Si)", "length_ang": 1.66, "bond_order": 0.71, "charge": -1.01, "hydrogen_bonds_accepted": 0, "angle_from_the_leaving_atom": 105}, {"atoms": "Si8–H14", "group": "H", "length_ang": 1.455, "bond_order": 0.89, "charge": -0.14, "angle_from_the_leaving_atom": 114}], "highest_filled_eV": -12.012, "lowest_empty_eV": 0.923}, "etchant_with_its_waters": {"molecules": "4 H₂O", "highest_filled_eV": -11.552}}, "mechanism": "associative: the centre takes a new group, and the bond breaks afterwards", "lowest_path_found": [{"point": "the reactants' complex", "molecules": "Si₄H₄O₆ + 4 H₂O", "free_energy_at_25_C_kJ_per_mol": {"ωB97M-V": 27.4, "PBE0-D3(BJ)": 25.6, "r²SCAN-D4": 25.5, "LC-ωPBE-D3(BJ)": 27.4, "ωB97M-V in C-PCM": 31.0}, "energy_without_thermal_terms_by_ωB97M-V_kJ_per_mol": -20.3, "centre": "Si8", "centre's_charge": 1.64, "centre's_neighbours": [{"atoms": "Si8–O10", "group": "O(Si), which leaves", "length_ang": 1.659, "bond_order": 0.72, "charge": -1.01, "hydrogen_bonds_accepted": 0}, {"atoms": "Si8–O7", "group": "O(Si)", "length_ang": 1.665, "bond_order": 0.7, "charge": -1.0, "hydrogen_bonds_accepted": 1, "angle_from_the_leaving_atom": 105}, {"atoms": "Si8–O9", "group": "O(Si)", "length_ang": 1.657, "bond_order": 0.71, "charge": -1.01, "hydrogen_bonds_accepted": 0, "angle_from_the_leaving_atom": 105}, {"atoms": "Si8–H18", "group": "H", "length_ang": 1.454, "bond_order": 0.89, "charge": -0.13, "angle_from_the_leaving_atom": 114}]}, {"point": "held point 1", "what": "No lower saddle was found for this part, in which Si8–O12 forms. In its place this is the structure relaxed with Si8–O12 held apart, from which DFT falls to the bonded side when it's let go.", "force_left_on_that_bond_eV_per_ang": 0.02, "free_energy_at_25_C_kJ_per_mol": {"ωB97M-V": 30.3, "PBE0-D3(BJ)": 29.9, "r²SCAN-D4": 30.3, "LC-ωPBE-D3(BJ)": 29.2, "ωB97M-V in C-PCM": 38.7}, "energy_without_thermal_terms_by_ωB97M-V_kJ_per_mol": -15.1, "centre": "Si8", "centre's_charge": 1.64, "centre's_neighbours": [{"atoms": "Si8–O10", "group": "O(Si), which leaves", "length_ang": 1.657, "bond_order": 0.71, "charge": -1.01, "hydrogen_bonds_accepted": 0}, {"atoms": "Si8–O7", "group": "O(Si)", "length_ang": 1.666, "bond_order": 0.69, "charge": -1.0, "hydrogen_bonds_accepted": 1, "angle_from_the_leaving_atom": 105}, {"atoms": "Si8–O9", "group": "O(Si)", "length_ang": 1.662, "bond_order": 0.71, "charge": -1.01, "hydrogen_bonds_accepted": 0, "angle_from_the_leaving_atom": 104}, {"atoms": "Si8–O12", "group": "OH₂", "length_ang": 3.369, "bond_order": 0, "charge": -0.83, "hydrogen_bonds_accepted": 0, "angle_from_the_leaving_atom": 74}, {"atoms": "Si8–H18", "group": "H", "length_ang": 1.453, "bond_order": 0.89, "charge": -0.13, "angle_from_the_leaving_atom": 115}]}, {"point": "intermediate 1", "what": "an adduct", "molecules": "Si₄H₆O₇ + 3 H₂O", "free_energy_at_25_C_kJ_per_mol": {"ωB97M-V": 22.3, "PBE0-D3(BJ)": 21.2, "r²SCAN-D4": 19.0, "LC-ωPBE-D3(BJ)": 20.3, "ωB97M-V in C-PCM": 27.7}, "energy_without_thermal_terms_by_ωB97M-V_kJ_per_mol": -25.3, "centre": "Si8", "centre's_charge": 1.59, "centre's_neighbours": [{"atoms": "Si8–O10", "group": "O(Si), which leaves", "length_ang": 1.706, "bond_order": 0.63, "charge": -1.0, "hydrogen_bonds_accepted": 1}, {"atoms": "Si8–O7", "group": "O(Si)", "length_ang": 1.691, "bond_order": 0.66, "charge": -1.02, "hydrogen_bonds_accepted": 0, "angle_from_the_leaving_atom": 107}, {"atoms": "Si8–O9", "group": "O(Si)", "length_ang": 1.765, "bond_order": 0.57, "charge": -1.03, "hydrogen_bonds_accepted": 0, "angle_from_the_leaving_atom": 95}, {"atoms": "Si8–O11", "group": "OH₂", "length_ang": 1.921, "bond_order": 0.4, "charge": -0.71, "hydrogen_bonds_accepted": 0, "angle_from_the_leaving_atom": 90}, {"atoms": "Si8–H18", "group": "H", "length_ang": 1.467, "bond_order": 0.86, "charge": -0.18, "angle_from_the_leaving_atom": 123}]}, {"point": "saddle 1", "what": "Between the two ends of its descents, H23 moves from O13 to O11 and H26 moves from O14 to O13.", "unstable_mode_per_cm": "526i", "that_mode_mostly_changes": ["O13–H23", "O11–H23"], "free_energy_at_25_C_kJ_per_mol": {"ωB97M-V": 49.3, "PBE0-D3(BJ)": 41.6, "r²SCAN-D4": 33.6, "LC-ωPBE-D3(BJ)": 44.1, "ωB97M-V in C-PCM": 60.5}, "energy_without_thermal_terms_by_ωB97M-V_kJ_per_mol": 4.3, "note": "By ωB97M-V, with the thermal terms, it lies under a neighbouring minimum, and so is no barrier from that side.", "centre": "Si8", "centre's_charge": 1.58, "centre's_neighbours": [{"atoms": "Si8–O10", "group": "O(Si), which leaves", "length_ang": 1.695, "bond_order": 0.66, "charge": -1.01, "hydrogen_bonds_accepted": 0}, {"atoms": "Si8–O7", "group": "O(Si)", "length_ang": 1.89, "bond_order": 0.45, "charge": -1.02, "hydrogen_bonds_accepted": 1, "angle_from_the_leaving_atom": 93}, {"atoms": "Si8–O9", "group": "O(Si)", "length_ang": 1.712, "bond_order": 0.63, "charge": -1.02, "hydrogen_bonds_accepted": 0, "angle_from_the_leaving_atom": 106}, {"atoms": "Si8–O14", "group": "OH", "length_ang": 1.76, "bond_order": 0.57, "charge": -0.87, "hydrogen_bonds_accepted": 1, "angle_from_the_leaving_atom": 96}, {"atoms": "Si8–H18", "group": "H", "length_ang": 1.475, "bond_order": 0.84, "charge": -0.21, "angle_from_the_leaving_atom": 124}], "other_changing_bonds": [{"atoms": "O11–H23", "length_ang": 1.186, "bond_order": 0.44}, {"atoms": "O13–H23", "length_ang": 1.234, "bond_order": 0.4}, {"atoms": "O13–H26", "length_ang": 1.024, "bond_order": 0.66}, {"atoms": "O14–H26", "length_ang": 1.563, "bond_order": 0.18}]}, {"point": "intermediate 2", "what": "an adduct", "molecules": "Si₄H₅O₇⁻ + H₃O⁺ + 2 H₂O", "free_energy_at_25_C_kJ_per_mol": {"ωB97M-V": 52.9, "PBE0-D3(BJ)": 46.6, "r²SCAN-D4": 39.2, "LC-ωPBE-D3(BJ)": 49.0, "ωB97M-V in C-PCM": 65.6}, "energy_without_thermal_terms_by_ωB97M-V_kJ_per_mol": 3.2, "centre": "Si8", "centre's_charge": 1.58, "centre's_neighbours": [{"atoms": "Si8–O10", "group": "O(Si), which leaves", "length_ang": 1.92, "bond_order": 0.43, "charge": -1.02, "hydrogen_bonds_accepted": 1}, {"atoms": "Si8–O7", "group": "O(Si)", "length_ang": 1.695, "bond_order": 0.66, "charge": -1.01, "hydrogen_bonds_accepted": 0, "angle_from_the_leaving_atom": 92}, {"atoms": "Si8–O9", "group": "O(Si)", "length_ang": 1.71, "bond_order": 0.63, "charge": -1.02, "hydrogen_bonds_accepted": 0, "angle_from_the_leaving_atom": 89}, {"atoms": "Si8–O14", "group": "OH", "length_ang": 1.746, "bond_order": 0.59, "charge": -0.89, "hydrogen_bonds_accepted": 1, "angle_from_the_leaving_atom": 169}, {"atoms": "Si8–H18", "group": "H", "length_ang": 1.474, "bond_order": 0.84, "charge": -0.21, "angle_from_the_leaving_atom": 83}]}, {"point": "saddle 2", "what": "Between the two ends of its descents, Si8–O10 breaks, H19 moves from O11 to O13 and H23 moves from O13 to O10.", "unstable_mode_per_cm": "179i", "that_mode_mostly_changes": ["O13–H19", "Si8–O10", "O11–H19"], "free_energy_at_25_C_kJ_per_mol": {"ωB97M-V": 51.9, "PBE0-D3(BJ)": 44.7, "r²SCAN-D4": 36.3, "LC-ωPBE-D3(BJ)": 48.2, "ωB97M-V in C-PCM": 63.2}, "energy_without_thermal_terms_by_ωB97M-V_kJ_per_mol": 8.6, "note": "By ωB97M-V, with the thermal terms, it lies under a neighbouring minimum, and so is no barrier from that side.", "centre": "Si8", "centre's_charge": 1.59, "centre's_neighbours": [{"atoms": "Si8–O10", "group": "O(Si), which leaves", "length_ang": 2.11, "bond_order": 0.32, "charge": -1.03, "hydrogen_bonds_accepted": 1}, {"atoms": "Si8–O7", "group": "O(Si)", "length_ang": 1.679, "bond_order": 0.68, "charge": -1.01, "hydrogen_bonds_accepted": 0, "angle_from_the_leaving_atom": 89}, {"atoms": "Si8–O9", "group": "O(Si)", "length_ang": 1.69, "bond_order": 0.66, "charge": -1.02, "hydrogen_bonds_accepted": 0, "angle_from_the_leaving_atom": 87}, {"atoms": "Si8–O14", "group": "OH", "length_ang": 1.716, "bond_order": 0.63, "charge": -0.89, "hydrogen_bonds_accepted": 1, "angle_from_the_leaving_atom": 168}, {"atoms": "Si8–H18", "group": "H", "length_ang": 1.465, "bond_order": 0.85, "charge": -0.19, "angle_from_the_leaving_atom": 78}], "other_changing_bonds": [{"atoms": "O10–H23", "length_ang": 1.563, "bond_order": 0.17}, {"atoms": "O11–H19", "length_ang": 1.122, "bond_order": 0.51}, {"atoms": "O13–H19", "length_ang": 1.319, "bond_order": 0.33}, {"atoms": "O13–H23", "length_ang": 1.022, "bond_order": 0.67}], "other_imaginary_modes_counted_as_real_per_cm": ["15i"]}, {"point": "the products' complex", "molecules": "Si₄H₆O₇ + 3 H₂O", "free_energy_at_25_C_kJ_per_mol": {"ωB97M-V": -53.6, "PBE0-D3(BJ)": -62.1, "r²SCAN-D4": -65.1, "LC-ωPBE-D3(BJ)": -54.8, "ωB97M-V in C-PCM": -53.0}, "energy_without_thermal_terms_by_ωB97M-V_kJ_per_mol": -98.3, "centre": "Si8", "centre's_charge": 1.68, "centre's_neighbours": [{"atoms": "Si8–O10", "group": "OH(Si), which leaves", "length_ang": 4.694, "bond_order": 0, "charge": -0.92, "hydrogen_bonds_accepted": 0}, {"atoms": "Si8–O7", "group": "O(Si)", "length_ang": 1.658, "bond_order": 0.69, "charge": -1.02, "hydrogen_bonds_accepted": 0}, {"atoms": "Si8–O9", "group": "O(Si)", "length_ang": 1.659, "bond_order": 0.69, "charge": -1.02, "hydrogen_bonds_accepted": 0}, {"atoms": "Si8–O11", "group": "OH", "length_ang": 1.616, "bond_order": 0.83, "charge": -0.92, "hydrogen_bonds_accepted": 0}, {"atoms": "Si8–H18", "group": "H", "length_ang": 1.463, "bond_order": 0.86, "charge": -0.19}]}], "barrier": {"at_25_C_kJ_per_mol": {"ωB97M-V": 52.9, "PBE0-D3(BJ)": 46.6, "r²SCAN-D4": 39.2, "LC-ωPBE-D3(BJ)": 49.0, "ωB97M-V in C-PCM": 65.6}, "range_over_the_methods_kJ_per_mol": 26.4, "that_range_as_percent_of_ωB97M-V's_barrier": 50, "by_ωB97M-V_it_runs": "from the separate reactants to intermediate 2", "its_parts_by_ωB97M-V_kJ_per_mol": {"energy_in_a_vacuum": 47.3, "the_continuum": -44.0, "zero_point_energy": 4.4, "thermal_enthalpy": -0.8, "minus_T_times_entropy": 46.0}, "the_same_rise_by_the_structures'_B3LYP-D4_kJ_per_mol": 45.4}, "rates": [{"celsius": 25, "barrier_by_ωB97M-V_kJ_per_mol": 52.9, "log10_of_the_rate_per_second_in_pure_water": {"ωB97M-V": 3.5, "PBE0-D3(BJ)": 4.6, "r²SCAN-D4": 5.9, "LC-ωPBE-D3(BJ)": 4.2, "ωB97M-V in C-PCM": 1.3}}, {"celsius": 80, "barrier_by_ωB97M-V_kJ_per_mol": 62.1, "log10_of_the_rate_per_second_in_pure_water": {"ωB97M-V": 3.7, "PBE0-D3(BJ)": 4.6, "r²SCAN-D4": 5.7, "LC-ωPBE-D3(BJ)": 4.3, "ωB97M-V in C-PCM": 1.8}}, {"celsius": 160, "barrier_by_ωB97M-V_kJ_per_mol": 75.4, "log10_of_the_rate_per_second_in_pure_water": {"ωB97M-V": 3.9, "PBE0-D3(BJ)": 4.6, "r²SCAN-D4": 5.5, "LC-ωPBE-D3(BJ)": 4.3, "ωB97M-V in C-PCM": 2.3}}], "another_path": {"mechanism": "associative: the centre takes a new group, and the bond breaks afterwards", "points": ["the reactants' complex", "held point 1", "intermediate 1", {"point": "saddle 3", "what": "Between the two ends of its descents, Si8–O10 breaks, H20 moves from O11 to O12, H21 moves from O12 to O10, H23 moves from O13 to O11 and H25 moves from O14 to O13.", "unstable_mode_per_cm": "175i", "that_mode_mostly_changes": ["Si8–O10"], "free_energy_at_25_C_kJ_per_mol": {"ωB97M-V": 62.1, "PBE0-D3(BJ)": 55.7, "r²SCAN-D4": 47.5, "LC-ωPBE-D3(BJ)": 59.7, "ωB97M-V in C-PCM": 75.5}, "energy_without_thermal_terms_by_ωB97M-V_kJ_per_mol": 15.8, "centre": "Si8", "centre's_charge": 1.61, "centre's_neighbours": [{"atoms": "Si8–O10", "group": "O(Si), which leaves", "length_ang": 2.282, "bond_order": 0.24, "charge": -1.06, "hydrogen_bonds_accepted": 1}, {"atoms": "Si8–O7", "group": "O(Si)", "length_ang": 1.664, "bond_order": 0.7, "charge": -1.01, "hydrogen_bonds_accepted": 0, "angle_from_the_leaving_atom": 88}, {"atoms": "Si8–O9", "group": "O(Si)", "length_ang": 1.671, "bond_order": 0.68, "charge": -1.01, "hydrogen_bonds_accepted": 0, "angle_from_the_leaving_atom": 85}, {"atoms": "Si8–O14", "group": "OH", "length_ang": 1.713, "bond_order": 0.62, "charge": -0.86, "hydrogen_bonds_accepted": 1, "angle_from_the_leaving_atom": 167}, {"atoms": "Si8–H18", "group": "H", "length_ang": 1.457, "bond_order": 0.86, "charge": -0.18, "angle_from_the_leaving_atom": 75}], "other_changing_bonds": [{"atoms": "O11–H23", "length_ang": 1.367, "bond_order": 0.29}, {"atoms": "O13–H23", "length_ang": 1.095, "bond_order": 0.54}, {"atoms": "O13–H25", "length_ang": 1.032, "bond_order": 0.64}, {"atoms": "O14–H25", "length_ang": 1.536, "bond_order": 0.18}]}, "the products' complex"], "barrier_at_25_C_kJ_per_mol": {"ωB97M-V": 62.1, "PBE0-D3(BJ)": 55.7, "r²SCAN-D4": 47.5, "LC-ωPBE-D3(BJ)": 59.7, "ωB97M-V in C-PCM": 75.5}}, "net_reaction": {"about": "That bond's reaction with the neutral reagent, between separate molecules in the continuum with no explicit water, each at 1 mol/L but for water, which is pure. Against eight measured equilibria, ωB97M-V's net reactions are 28 kJ/mol (109%) too favourable for the four in which HF replaces a borate's OH, and 6 (47%) off on average for the rest.", "smiles": "O + O1[SiH]2O[SiH]3O[SiH]1O[SiH](O2)O3 >> O[SiH]1O[SiH]2O[SiH](O)O[SiH](O1)O2", "free_energy_at_25_C_kJ_per_mol": {"ωB97M-V": -52.2, "PBE0-D3(BJ)": -56.9, "r²SCAN-D4": -60.0, "LC-ωPBE-D3(BJ)": -52.0, "CCSD(T)": -54.7, "ωB97M-V in C-PCM": -52.6}, "energy_without_thermal_terms_by_ωB97M-V_kJ_per_mol": -73.0}, "other_saddles_or_held_points": {"about": "These are the structures' own B3LYP-D4 energies, with no thermal terms, above the reactants' complex. None is on the paths above.", "list": [{"between": ["the reactants' complex", "intermediate 2"], "is_a_saddle": true, "energy_kJ_per_mol": 29.1, "changing_bonds_ang": ["O–H 1.58", "O–H 1.18", "O–H 1.24", "O–H 1.02"]}, {"between": ["the reactants' complex", "the products' complex"], "is_a_saddle": true, "energy_kJ_per_mol": 47.5, "changing_bonds_ang": ["Si–O 2.43", "O–H 1.39", "O–H 1.55", "O–H 1.08", "O–H 1.03"]}]}, "starts_in_the_search": 9328, "series": ["SiR with three bridges to the cage Si₄O₆, in which what changes is the group R on the centre", "SiH–O at a corner of the cage Si₄O₆, whose other corners bear H with each etchant"], "structures_ang": {"the separate cluster": ["O 0.835 1.598 -0.453", "Si 1.429 0.643 0.768", "O 1.654 -0.845 0.067", "Si 0.364 -1.559 -0.695", "O -0.148 -0.433 -1.802", "Si -0.524 1.090 -1.259", "O -1.654 0.845 -0.068", "Si -1.269 -0.173 1.185", "O 0.147 0.434 1.801", "O -0.835 -1.598 0.452", "H 2.621 1.178 1.409", "H 0.667 -2.859 -1.274", "H -0.961 1.999 -2.308", "H -2.328 -0.318 2.174"], "the reactants' complex": ["O 0.635 -1.665 0.630", "Si -1.013 -1.706 0.393", "O -1.636 -2.157 1.863", "Si -1.240 -1.258 3.200", "O 0.420 -1.256 3.222", "Si 1.226 -0.733 1.874", "O 0.618 0.786 1.571", "Si -1.031 0.955 1.414", "O -1.447 -0.116 0.221", "O -1.653 0.299 2.804", "O 1.906 -0.691 -1.967", "O -0.591 -0.303 -3.055", "O -0.654 2.254 -2.043", "O 1.846 1.891 -0.954", "H -1.423 -2.563 -0.708", "H -1.845 -1.735 4.434", "H 2.675 -0.769 1.993", "H -1.456 2.324 1.167", "H 1.029 -0.621 -2.420", "H 1.727 -1.247 -1.191", "H -0.692 0.640 -2.772", "H -0.616 -0.282 -4.023", "H -0.638 2.975 -2.691", "H 0.258 2.232 -1.657", "H 1.948 0.968 -1.295", "H 1.647 1.776 -0.009"], "held point 1": ["O -0.715 -2.583 -1.204", "Si 0.803 -3.251 -1.117", "O 1.094 -3.397 0.511", "Si 0.979 -2.039 1.455", "O -0.548 -1.443 1.164", "Si -0.996 -1.158 -0.412", "O 0.168 -0.117 -0.985", "Si 1.767 -0.571 -0.860", "O 1.821 -2.046 -1.625", "O 1.988 -0.936 0.742", "O -2.478 2.472 0.477", "O 1.492 2.358 0.782", "O -0.952 2.362 -1.822", "O -0.689 1.435 2.277", "H 0.942 -4.496 -1.855", "H 1.253 -2.272 2.865", "H -2.352 -0.652 -0.555", "H 2.705 0.395 -1.405", "H -1.969 2.467 -0.370", "H -3.250 1.910 0.309", "H 0.743 1.996 1.311", "H 1.075 2.667 -0.036", "H -0.315 3.087 -1.913", "H -0.415 1.570 -1.625", "H -1.395 1.773 1.672", "H -0.756 0.469 2.218"], "intermediate 1": ["O 0.826 3.406 0.713", "Si 0.935 3.010 -0.904", "O -0.642 2.689 -1.349", "Si -1.370 1.440 -0.542", "O -1.266 1.848 1.066", "Si 0.234 2.208 1.694", "O 1.148 0.875 1.414", "Si 1.207 0.129 -0.102", "O 1.710 1.583 -0.966", "O -0.384 0.132 -0.720", "O 0.829 -1.505 0.835", "O -1.136 -2.086 -2.263", "O -1.332 -1.386 2.390", "O 0.543 -3.596 -0.739", "H 1.521 4.086 -1.697", "H -2.737 1.192 -0.981", "H 0.178 2.597 3.098", "H 2.292 -0.655 -0.700", "H 0.762 -2.331 0.260", "H 0.024 -1.481 1.431", "H -0.915 -1.260 -1.782", "H -0.876 -1.919 -3.182", "H -1.119 -1.481 3.332", "H -1.748 -0.512 2.319", "H -0.041 -3.158 -1.409", "H 1.357 -3.825 -1.214"], "saddle 1": ["O -1.859 1.632 -1.334", "Si -2.052 -0.007 -1.171", "O -1.656 -0.625 -2.667", "Si -0.151 -0.263 -3.278", "O -0.079 1.394 -3.265", "Si -0.320 2.109 -1.776", "O 0.692 1.371 -0.747", "Si 0.784 -0.501 -0.502", "O -0.891 -0.535 -0.149", "O 0.926 -0.795 -2.165", "O -0.172 -0.086 3.281", "O 0.447 2.024 1.892", "O 0.821 -2.179 2.584", "O 1.007 -2.172 0.006", "H -3.405 -0.371 -0.762", "H 0.061 -0.822 -4.608", "H -0.212 3.564 -1.856", "H 1.924 -0.172 0.373", "H -1.138 -0.170 3.223", "H 0.090 0.719 2.712", "H 1.279 2.414 2.202", "H 0.575 1.863 0.921", "H 0.327 -1.099 2.918", "H 1.712 -2.259 2.961", "H 0.367 -2.804 -0.357", "H 0.921 -2.231 1.566"], "intermediate 2": ["O -2.072 -0.052 2.447", "Si -1.677 1.057 1.268", "O -2.685 0.693 0.002", "Si -2.532 -0.865 -0.583", "O -2.935 -1.834 0.716", "Si -1.970 -1.666 2.053", "O -0.427 -1.914 1.567", "Si 0.406 -0.896 0.497", "O -0.153 0.690 0.804", "O -0.950 -1.089 -0.850", "O 1.929 1.946 -1.804", "O 3.317 1.022 0.060", "O 0.180 0.419 -2.760", "O 1.840 -0.698 1.474", "H -1.834 2.433 1.726", "H -3.422 -1.098 -1.719", "H -2.381 -2.534 3.151", "H 1.288 -1.379 -0.581", "H 1.203 1.278 -2.178", "H 1.465 2.728 -1.455", "H 4.097 0.557 -0.282", "H 2.500 1.524 -1.016", "H -0.264 -0.181 -2.095", "H 0.558 -0.165 -3.436", "H 1.691 -0.336 2.361", "H 2.828 0.359 0.632"], "saddle 2": ["O -1.976 0.547 2.417", "Si -1.498 1.398 1.068", "O -2.562 0.952 -0.115", "Si -2.610 -0.690 -0.454", "O -3.062 -1.386 1.001", "Si -2.060 -1.109 2.285", "O -0.554 -1.590 1.848", "Si 0.413 -0.836 0.702", "O -0.026 0.795 0.672", "O -1.095 -1.147 -0.741", "O 1.942 1.330 -2.180", "O 3.470 0.539 -0.268", "O 0.161 -0.218 -2.799", "O 1.859 -0.644 1.606", "H -1.484 2.839 1.295", "H -3.611 -0.968 -1.487", "H -2.529 -1.745 3.511", "H 1.138 -1.572 -0.337", "H 1.131 0.598 -2.435", "H 1.526 2.166 -1.906", "H 3.955 1.293 0.103", "H 2.532 1.011 -1.399", "H -0.354 -0.609 -2.008", "H 0.528 -0.970 -3.290", "H 1.791 -0.124 2.421", "H 2.972 0.140 0.493"], "saddle 3": ["O -2.953 1.303 -0.249", "Si -2.212 0.058 -1.066", "O -2.622 -1.307 -0.241", "Si -2.188 -1.353 1.386", "O -2.968 -0.008 2.031", "Si -2.612 1.456 1.371", "O -0.980 1.661 1.445", "Si 0.151 0.845 0.537", "O -0.601 0.316 -0.858", "O -0.618 -1.090 1.469", "O 3.208 -1.182 -0.958", "O 1.091 -2.482 -0.012", "O 3.147 1.250 -1.329", "O 1.069 2.136 -0.114", "H -2.594 0.006 -2.473", "H -2.736 -2.568 1.998", "H -3.340 2.554 1.997", "H 1.318 0.218 1.143", "H 3.924 -1.400 -0.340", "H 2.381 -1.619 -0.588", "H 0.418 -1.992 0.551", "H 0.583 -2.845 -0.753", "H 3.155 0.169 -1.159", "H 3.057 1.410 -2.285", "H 2.322 1.661 -0.866", "H 0.598 2.805 -0.636"]}, "run_times": ["search by a learned potential (OrbMol-v2) plus a model of solvation (26 atoms): 786 s on 32 vCPUs (AMD EPYC).", "convergence of saddles, with the descents to their ends, by B3LYP-D4 in C-PCM water, in PySCF, 6 runs (26 atoms): 498 to 962 s each on 16 vCPUs (AMD EPYC, Intel Xeon).", "relaxation of the lowest candidates by B3LYP-D4 in C-PCM water, in PySCF, 4 runs (26 atoms): 402 to 755 s each on 16 vCPUs (AMD EPYC).", "vibrations by B3LYP-D4 in C-PCM water, in PySCF, 8 runs (26 atoms): 628 to 1,205 s each on 32 vCPUs (AMD EPYC, Intel Xeon).", "def2-TZVPD single points in PySCF, in four functionals in SMD water, and in ωB97M-V also in C-PCM and a vacuum, 9 runs (26 atoms): 634 to 914 s each on 8 vCPUs (AMD EPYC, Intel Xeon).", "search by a learned potential (OrbMol-v2) plus a model of solvation, 3 runs (12 to 17 atoms): 17 to 287 s each on 16 vCPUs (AMD EPYC).", "relaxation of the lowest candidates by B3LYP-D4 in C-PCM water, in PySCF, 2 runs (14 to 17 atoms): 33 to 245 s each on 8 vCPUs (AMD EPYC).", "vibrations by B3LYP-D4 in C-PCM water, in PySCF, 2 runs (14 to 17 atoms): 195 to 273 s each on 16 vCPUs (AMD EPYC).", "relaxation of the lowest candidates by B3LYP-D4 in C-PCM water, in PySCF, 2 runs (3 to 12 atoms): 17 to 133 s each on 4 vCPUs (AMD EPYC).", "vibrations by B3LYP-D4 in C-PCM water, in PySCF, 2 runs (3 to 12 atoms): 7 to 235 s each on 4 vCPUs (AMD EPYC, Intel Xeon).", "search by a learned potential (OrbMol-v2) plus a model of solvation (3 atoms): 10 s on 4 vCPUs (AMD EPYC).", "def2-TZVPD single points in PySCF, in four functionals in SMD water, and in ωB97M-V also in C-PCM and a vacuum, 4 runs (3 to 17 atoms): 18 to 500 s each on 4 vCPUs (AMD EPYC)."]}